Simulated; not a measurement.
{"formula": "ZrNiP2", "space_group": "Pnma", "property": "electric field gradients and quadrupole couplings", "method": {"name": "r²SCAN", "program": "our DFT code", "known_error": "In our tests on 74 crystals, 83 quadrupole couplings of various elements lay typically 10% from the measured ones, and within 25% four times in five, though small ones can be far off."}, "notes": ["The gradients are for atoms at rest. Vzz is the tensor's principal value of largest size. A coupling is the size of eQVzz/h, for the isotope's tabulated quadrupole moment Q (Stone, IAEA, INDC(NDS)-0833, 2021). A site's number counts its element's sites in the structure's order.", "The gradient at Ni is less sure than the known error says. In our repeats of gradients over 0.3 × 10²¹ V/m² that passed our other checks, our DFT code's and VASP's sizes differed by over a quarter at 17 of 48 sites of Ni and 12 of 44 of Ir, against 4% of all others."], "caution": "Some of these results are doubtful; see the notes after them.", "values": {"sites": {"Zr": {"Vzz_1e21_V_per_m2": 5.24, "asymmetry": 0.08, "isotope": "91Zr", "quadrupole_coupling_size_MHz": 22.3, "highest_NQR_line_MHz": 6.69}, "Ni": {"Vzz_1e21_V_per_m2": -2.19, "asymmetry": 0.19, "Vzz_axis": "at 76° to its shortest bond (to P)", "isotope": "61Ni", "quadrupole_coupling_size_MHz": 8.59, "highest_NQR_line_MHz": 4.32}, "P1": {"Vzz_1e21_V_per_m2": 5.73, "asymmetry": 0.0}, "P2": {"Vzz_1e21_V_per_m2": 3.64, "asymmetry": 0.09}}}, "structure": {"cell": {"a": 5.704, "b": 3.507, "c": 12.155}, "sites": [["Zr", "4c", 0.0126, 0.25, 0.1523], ["Ni", "4c", 0.0174, 0.25, 0.3967], ["P", "4c", 0.143, 0.25, 0.695], ["P", "4c", 0.2717, 0.25, 0.9551]], "relaxed_in": "r²SCAN", "starting_structure": "a calculated one from the Alexandria database"}, "ground_state": {"method": "r²SCAN", "program": "our DFT code", "energy_above_hull_meV_per_atom": 84, "magnetic_order": "none"}, "notes_on_the_results": {"notes": ["By Löwdin's projections, Ni's d orbitals hold 8.81 electrons, and dxy + dx²−y² − (dxz + dyz)/2 − dz² is −0.11, with z along the axis of Vzz. These counts move charge from anions to cations, so they compare only between sites with like neighbours, and to about 0.03 electron. A positive imbalance makes Vzz more positive, but uneven p orbitals, which aren't counted, often outweigh it.", "At Zr, P1 and P2, a coarser mesh of k-points may change the gradient by up to a quarter, or by 0.04 × 10²¹ V/m² where it is small.", "The remaining notes are on the crystal's structure and ground state.", "Another structure of this formula, one from the Materials Project in space group P4/nmm, lies 59 meV per atom below the crystal."]}, "run_times": {"this_property": ["Our DFT code, r²SCAN single point with electric field gradients, 2 runs (16 atoms): 13 s (360 k-points) and 33 s (792 k-points) on 16 vCPUs (Intel Xeon).", "Our DFT code, r²SCAN single point (16 atoms, 360 k-points): 19 s on 16 vCPUs (AMD EPYC).", "Together these used 17 vCPU-minutes."]}}